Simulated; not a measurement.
{"formula": "CsBeCrSe3", "space_group": "Cmcm", "property": "band gap", "method": {"name": "HSE06, without phonons or spin–orbit coupling", "program": "dft", "known_error": "In our tests on 44 magnetic insulators of 3d metals, HSE06 missed the measured gap, mostly an edge of absorption, by 0.7 eV on average, and was usually too wide."}, "notes": ["HSE06 can open a false gap in a magnetic chalcogenide, pnictide or intermetallic compound of V, Cr, Fe, Co or Ni that is really a metal, or make a real gap far too wide: in one of our tests three times the measured one.", "Coordinates of k are in the reciprocal axes of the conventional cell.", "The remaining notes are on the crystal's structure and ground state.", "r²SCAN+rVV10 can choose the wrong magnetic order, or give one to a crystal that really has none."], "values": {"band_gap_eV": 1.7, "gap_type": "indirect", "valence_top_at": "Γ", "conduction_bottom_at": "zone-boundary point k = (0.5, 0.5, 0)", "least_direct_gap_eV": 1.74, "least_direct_gap_at": "Γ"}, "structure": {"cell": {"a": 3.757, "b": 15.751, "c": 9.883}, "sites": [["Cs", "4c", 0, 0.2575, 0.25], ["Be", "4c", 0, 0.5347, 0.25], ["Cr", "4a", 0, 0, 0], ["Se", "4c", 0, 0.9501, 0.25], ["Se", "8f", 0, 0.3952, 0.5561]], "relaxed_in": "r²SCAN+rVV10", "starting_structure": "a calculated one from the Open Quantum Materials Database"}, "ground_state": {"method": "r²SCAN+rVV10", "program": "dft", "energy_above_hull_meV_per_atom": 0, "band_gap_eV": 1.13, "magnetic_order": "antiferromagnetic"}, "run_times": {"this_property": ["HSE06 single point (12 atoms, 48 k-points, spin-polarised): 37 s on 16 vCPUs (Intel Xeon)."]}}